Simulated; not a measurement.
{"formula": "Na4Ag2AsP", "space_group": "Amm2", "property": "Bader charges", "method": {"name": "r²SCAN, with Bader's analysis of the density", "program": "our DFT code", "known_error": "In our tests on over 100 crystals, our DFT code's and VASP's mean charges of an element differed by 0.01 e in the median, and by about 0.3 e at most, in perchlorates, where our DFT code's match a calculation with all the electrons."}, "notes": ["A Bader charge is not an oxidation state: in a salt it's usually smaller, and in an alloy it also counts how the atoms share the space.", "Our own script averages the atoms' charges, and gives any maximum of the density on a bond between two like atoms of a non-metal or metalloid to those atoms."], "values": {"mean_charges_e": {"Na": 0.82, "Ag": -0.29, "As": -1.34, "P": -1.35}, "mean_basin_volumes_Å3": {"Na": 10.3, "Ag": 28.4, "As": 40.6, "P": 38.1}}, "structure": {"cell": {"a": 5.578, "b": 8.704, "c": 7.273}, "sites": [["Na", "4d", 0, 0.1753, 0], ["Na", "4e", 0.5, 0.1766, 0.2859], ["Ag", "4c", 0.2507, 0, 0.6519], ["As", "2a", 0, 0, 0.3606], ["P", "2b", 0.5, 0, 0.9274]], "relaxed_in": "r²SCAN", "starting_structure": "a calculated one from the Open Quantum Materials Database"}, "ground_state": {"method": "r²SCAN", "program": "our DFT code", "energy_above_hull_meV_per_atom": 1, "magnetic_order": "none"}, "notes_on_the_results": {"notes": ["The remaining notes are on the crystal's structure and ground state.", "At its size, the gap in r²SCAN is typically 20 to 40% too narrow, by our tests, and can be under half the real one."]}, "run_times": {"this_property": ["Our DFT code, r²SCAN single point with Bader charges (8 atoms, 200 k-points): 28 s on 4 vCPUs (Intel Xeon)."]}}